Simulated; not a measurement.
{"formula": "CdC2O4", "space_group": "P2_1/c", "property": "lattice thermal conductivity", "of": {"temperature_K": 300}, "method": {"name": "the phonons' Boltzmann equation with three-phonon, four-phonon and isotope scattering, and wave-like tunnelling between branches, on forces from r²SCAN", "program": "The DFT code, and phono3py 4.13, with our own scripts for the force constants, the four-phonon rates and the isotopes' scattering", "known_error": "In our test of r²SCAN near 300 K on 44 crystals that are bonded in three dimensions, it lay typically 13% above single crystals' measured values and 50% above polycrystals', and one in ten was off by a factor of 2. Our first tests had four-phonon rates from the quartic constants alone. With this record's method, on r²SCAN's or r²SCAN+rVV10's forces from the DFT code, 68 crystals' conductivities near 300 K lay a median of 12% above their measured values, and missed them by a factor of 1.3 on average. Most of those have no molecular ion."}, "notes": ["The conductivity is a mean over directions, for the perfect lattice as it is at 0 K, whether or not that survives to this temperature.", "The force constants were fitted to the forces in 100 randomly displaced supercells, with Born charges found by perturbation theory with r²SCAN.", "The strongest bonds set the cubic forces' share, which says little of a loosely held atom.", "The carriers' medians are weighted by the heat that each mode carries, and that of the free path needn't be the product of the other two. These medians follow whichever modes still carry the heat, so more scattering can raise them.", "The carriers' speed along a direction is only its part that way, and the figures that name no direction are of the mean.", "Branches are counted from the lowest at each wavevector.", "The phonons' mesh has 567 wavevectors, and a listed mode's share of the heat is that of all its equivalent wavevectors together. The modes nearest Γ also stand for the longer waves that the mesh misses, so their shares, and those of the lowest frequencies, depend on the mesh.", "Tunnelling between branches is in the conductivity, and is left out of the shares of the heat and of the medians.", "An element's sites are numbered in the order in which the structure lists them.", "Wavevectors q are in the reciprocal axes of the conventional cell.", "The remaining notes are on the crystal's structure and ground state.", "The gap in r²SCAN is typically 20 to 30% too narrow, by our tests."], "structure": {"cell": {"a": 5.829, "b": 5.295, "c": 6.356, "beta": 122.77}, "sites": [["Cd", "2a", 0, 0, 0], ["C", "4e", 0.4552, 0.1209, 0.5382], ["O", "4e", 0.2121, 0.1941, 0.3909], ["O", "4e", 0.3741, 0.7284, 0.7625]], "relaxed_in": "r²SCAN", "starting_structure": "a measured one from the Crystallography Open Database"}, "values": {"conductivity_W_per_m_K": 3.8, "conductivity_by_axis_W_per_m_K": {"a": 3.0, "b": 2.4, "c": 3.9}, "principal_conductivities_W_per_m_K": [2.4, 2.5, 6.6], "isotopically_pure_conductivity_W_per_m_K": 3.9, "conductivity_in_100_nm_grains_W_per_m_K": 3.0, "conductivity_by_axis_within_one_100_nm_grain_W_per_m_K": {"a": 2.4, "b": 1.8, "c": 3.0}, "frequency_below_which_heat_is_carried_in_100_nm_grains_cm-1": {"50%": 64, "90%": 148}, "percent_of_heat_by_the_lowest_three_branches_in_100_nm_grains": 62, "lattice_thermal_diffusivity_mm2_per_s": 1.8, "isochoric_heat_capacity_MJ_per_m3_K": 2.16, "heat_carriers": {"median_free_path_nm": 17, "median_speed_km_per_s": 2.7, "median_lifetime_ps": 6.0, "percent_of_heat_capacity_that_carries_half_the_heat": 1.5}, "heat_carriers_along_the_best_direction": {"median_speed_km_per_s": 3.1, "median_lifetime_ps": 5.2, "percent_of_heat_capacity_that_carries_half_the_heat": 0.98}, "heat_carriers_along_the_worst_direction": {"median_speed_km_per_s": 1.8, "median_lifetime_ps": 7.6, "percent_of_heat_capacity_that_carries_half_the_heat": 0.49}, "frequency_below_which_heat_is_carried_cm-1": {"50%": 57, "90%": 140}, "percent_of_heat_by_frequency_cm-1": {"0 to 20": 5, "20 to 40": 22, "40 to 60": 24, "60 to 80": 16, "80 to 100": 9, "100 to 120": 8, "120 to 140": 6, "140 to 160": 4, "160 to 180": 2, "over 180": 4}, "percent_of_heat_by_branch": {"1": 24, "2": 23, "3": 23, "4": 6, "5": 4, "6": 3, "7 to 42": 18}, "modes_that_carry_the_most_heat": [{"branch": 3, "at": "q = (1/9, 0, 0)", "equivalent_wavevectors": 2, "frequency_cm-1": 53, "speed_km_per_s": 7.2, "lifetime_ps": 14, "percent_of_heat": 3.1}, {"branch": 2, "at": "q = (1/9, 1/9, −1/7)", "equivalent_wavevectors": 4, "frequency_cm-1": 25, "speed_km_per_s": 3.3, "lifetime_ps": 33, "percent_of_heat": 2.7}, {"branch": 3, "at": "q = (0, 1/9, 1/7)", "equivalent_wavevectors": 4, "frequency_cm-1": 64, "speed_km_per_s": 6.7, "lifetime_ps": 8.0, "percent_of_heat": 2.7}, {"branch": 3, "at": "q = (1/9, 1/9, 0)", "equivalent_wavevectors": 4, "frequency_cm-1": 57, "speed_km_per_s": 6.1, "lifetime_ps": 9.4, "percent_of_heat": 2.6}, {"branch": 3, "at": "q = (0, 0, 1/7)", "equivalent_wavevectors": 2, "frequency_cm-1": 61, "speed_km_per_s": 7.2, "lifetime_ps": 8.3, "percent_of_heat": 1.9}, {"branch": 1, "at": "q = (0, 1/9, 0)", "equivalent_wavevectors": 2, "frequency_cm-1": 16, "speed_km_per_s": 2.2, "lifetime_ps": 94, "percent_of_heat": 1.9}, {"branch": 1, "at": "q = (1/9, 0, −1/7)", "equivalent_wavevectors": 2, "frequency_cm-1": 20, "speed_km_per_s": 2.7, "lifetime_ps": 51, "percent_of_heat": 1.7}, {"branch": 1, "at": "q = (1/9, 1/9, 0)", "equivalent_wavevectors": 4, "frequency_cm-1": 20, "speed_km_per_s": 2.6, "lifetime_ps": 35, "percent_of_heat": 1.7}], "heat_capacity_weighted_anharmonic_linewidth_percent_of_frequency": 2.4, "cubic_forces_at_classical_thermal_displacements_percent_of_harmonic": 13, "four_phonon_percent_of_heat_carrying_phonons_scattering": 9, "tunnelling_percent_of_conductivity": 6}, "ground_state": {"method": "r²SCAN", "program": "dft", "energy_above_hull_meV_per_atom": 86, "magnetic_order": "none"}, "notes_on_the_results": {"notes": ["The isotopes' scattering is by Tamura's formula, with each atom's density of modes from our own sum over 23,809 wavevectors, in place of phono3py's widths.", "The four-phonon rates are our own sum of the golden rule. Beside the quartic constants, their amplitude has the cubic ones in second order, which cancel much of the quartic term where stiff bonds swing.", "Resonances, which the three-phonon rates already count, are subtracted from the four-phonon ones, and a rate that then falls below zero is set to zero.", "The direction of the lowest principal value lies along b.", "The conductivity would be 10% higher without four-phonon scattering, and 2% higher in the relaxation-time approximation.", "Our own correction for the longest sound waves, which phono3py's mesh samples poorly, gives 11% of the conductivity.", "The grains' walls are taken to scatter every phonon. The conductivity in grains includes 0.23 W/(m K) of tunnelling, which was calculated again with the walls' scattering added to the modes' widths. The values by axis within one grain include tunnelling.", "Tunnelling isn't calculated again for the mean values without four-phonon scattering and with one isotope of each element, but is held at 0.23 W/(m K).", "By the fitted force constants, the lowest optical mode at Γ is 82 cm⁻¹, with 73% of its kinetic energy on Cd and 20% on O (12% on O2); and the lowest mode of the waves that double the cell, at q = (1/2, 0, 0), is 34 cm⁻¹, with 81% of its kinetic energy on Cd and 17% on O (11% on O2). Under 40 cm⁻¹ the fit can be off by tens of cm⁻¹, and can hide a weak instability. A mode can be low because its atoms are heavy, so these shares needn't show which atom is held most loosely.", "A separate calculation of its harmonic spectrum, by frozen waves, found no imaginary mode at its own wavevectors."]}, "run_times": {"this_property": ["Drawing of randomly displaced supercells: 2 s on 4 vCPUs (AMD EPYC).", "r²SCAN single point, 64 runs: from 8 s (56 atoms, 3 k-points) to 20 s (70 atoms, 4 k-points) on 4 vCPUs (AMD EPYC), summing to 15 min.", "r²SCAN single point, 40 runs: from 6 s (56 atoms, 2×2×2 k-mesh) to 19 s (70 atoms, 6 k-points) on 16 vCPUs, summing to 6.3 min.", "r²SCAN DFPT permittivity and Born charges with their ground state (14 atoms, 64 k-points, further k-points of its own for the field's response): 9 s on 16 vCPUs (AMD EPYC).", "phono3py and our own script, phonon Boltzmann transport with three-phonon scattering and randomly sampled four-phonon processes, after a fit of force constants to given forces (14 atoms, 567 three-phonon q-points): 20 min on 16 vCPUs (AMD EPYC).", "Together these used 8.0 vCPU-hours."]}}